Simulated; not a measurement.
{"material": "amorphous Ge₁₇Se₄₈Te₃₅", "nominal_atomic_percent": {"Ge": 17.0, "Se": 48.0, "Te": 35.0}, "how_its_cells_were_made": "A learned potential (a NEP) cooled 6 melts of about 100 atoms (starting temperature 1200 K) at 0.7 K/ps, under 0.3 GPa, and another, PET-MAD, annealed them. VASP, in r²SCAN+rVV10 without spin, then relaxed each glass's atoms and volume at 0 K. The melts were cooled under a load, which was chosen to bring six trial glasses near their measured densities. So fast a quench leaves more disorder than a real glass has, and the composition may really crystallise or unmix.", "cell": "Number 5 of 6. One cell's values scatter about the glass's.", "atoms_in_the_cell": {"Ge": 17, "Se": 48, "Te": 35}, "structure": {"method": "A learned potential's quench, last relaxed in r²SCAN+rVV10 by our DFT code.", "cubic_cell_side_angstrom": 14.734, "positions_angstrom": {"Ge": [[4.23, 7.68, 8.83], [1.57, 1.16, 7.69], [13.39, 5.85, 9.87], [14.55, 11.27, 2.96], [13.05, 1.65, 5.93], [8.97, 3.73, 13.21], [13.91, 13.55, 0.23], [4.61, 7.71, 5.31], [1.59, 9.69, 5.73], [6.3, 7.21, 2.38], [1.18, 4.09, 9.64], [0.71, 10.33, 14.35], [8.18, 2.23, 1.88], [7.9, 4.61, 4.51], [7.58, 6.79, 7.31], [3.46, 6.78, 12.19], [9.06, 1.91, 10.35]], "Se": [[6.21, 6.45, 0.14], [0.06, 0.2, 13.26], [2.31, 6.71, 14.31], [2.7, 2.82, 6.38], [7.58, 0.92, 8.74], [14.63, 5.2, 7.95], [9.54, 0.44, 12.2], [3.38, 6.55, 6.92], [8.42, 14.61, 2.49], [2.63, 11.72, 13.82], [13.33, 11.41, 14.14], [3.54, 4.05, 9.44], [1.77, 10.01, 8.12], [9.91, 5.66, 14.14], [13.02, 8.18, 10.02], [0.69, 13.29, 2.02], [2.3, 7.35, 10.21], [6.51, 9.54, 2.76], [10.85, 2.23, 13.11], [9.0, 10.09, 8.1], [14.67, 0.02, 6.43], [0.53, 8.57, 12.86], [8.4, 6.6, 3.32], [4.97, 8.64, 12.44], [0.04, 4.92, 11.58], [4.11, 10.05, 8.35], [6.44, 7.0, 9.49], [3.08, 14.09, 8.2], [10.11, 3.74, 4.63], [0.64, 11.74, 5.15], [0.45, 1.82, 9.66], [0.95, 9.47, 1.86], [11.17, 1.85, 7.41], [2.92, 1.5, 4.46], [3.64, 9.76, 4.61], [4.49, 6.18, 3.5], [6.69, 8.56, 6.03], [11.82, 14.38, 0.97], [13.73, 3.49, 4.66], [6.82, 4.64, 6.6], [4.92, 0.32, 11.6], [11.79, 0.25, 4.45], [11.14, 5.01, 10.04], [8.01, 3.91, 11.03], [6.52, 3.03, 3.41], [13.98, 3.46, 0.36], [0.24, 7.86, 4.99], [9.9, 6.86, 7.15]], "Te": [[2.64, 1.14, 0.62], [12.79, 11.73, 8.38], [14.53, 12.24, 10.49], [8.21, 9.85, 10.52], [10.38, 3.75, 2.09], [11.95, 11.22, 3.56], [10.71, 13.06, 9.58], [12.9, 1.6, 2.47], [4.11, 4.22, 12.0], [8.31, 0.39, 4.98], [7.03, 2.37, 14.31], [12.84, 14.19, 11.61], [12.21, 6.35, 2.97], [1.28, 2.56, 2.68], [8.19, 9.57, 13.84], [7.33, 11.91, 7.16], [13.16, 8.33, 6.72], [12.48, 8.0, 12.56], [9.53, 12.66, 5.67], [9.61, 7.3, 12.09], [10.0, 11.56, 11.83], [5.68, 14.44, 5.75], [4.77, 10.58, 1.13], [11.95, 8.39, 0.97], [2.72, 13.87, 10.69], [6.7, 11.92, 14.41], [10.86, 8.99, 5.3], [4.14, 4.96, 0.32], [3.6, 10.67, 11.63], [10.05, 10.34, 1.31], [4.89, 12.87, 3.45], [11.72, 2.53, 9.84], [5.03, 0.16, 1.58], [14.38, 5.74, 1.4], [6.74, 13.84, 10.33]]}}, "density": {"method": "The volume that VASP's r²SCAN+rVV10 gave after the learned potential's quench.", "known_error": "It was about 4% under the measured density in 32 chalcogenide glasses and films.", "g_per_cm3": 4.93}, "thermal_conductivity": {"method": "Calculated by the harmonic theory of Allen and Feldman, in r²SCAN+rVV10 without spin, by our plane-wave PAW DFT code. That relaxed the cell's atoms again at its volume, to 0.003 eV/Å, and found its force constants by perturbation theory, at 300 eV and Γ. They were interpolated to 4×4×4 wavevectors. The long-ranged forces of the Born charges are left out in this cell, where the filled and empty levels at that k-point, which may be a defect's, lie within 0.5 eV, and the levels there are smeared by 0.05 eV. A mode's diffusivity sums its couplings to the others by the heat flux, and we gave that sum's delta function a Gaussian's standard deviation of 0.33 meV, which is four spacings of the lower half of the modes. The modes have Bose–Einstein statistics, and the structure is frozen at every temperature. Anharmonicity, the long free paths of sound waves, any electrons' heat and a film's interfaces are left out.", "known_error": "It usually reads low, and it failed its check on changes. For about 35 chalcogenide glasses and films at room temperature, it gave a median of about 0.75 of the measured value, and 0.6 to 1.15 for eight in ten. Most bulk selenides read about 0.7, as did Ge₂Sb₂Te₅, the best-measured film, while one laboratory's films and two Te-rich glasses mostly read high. It followed the changes among bulk Ge–Ga–Se glasses, but among like tellurides it did worse than assuming none. Other temperatures are unchecked, and many such glasses soften or crystallise below 600 K.", "at_300_k_w_per_m_k": 0.133, "along_x_y_and_z_at_300_k_w_per_m_k": [0.129, 0.121, 0.149], "by_temperature_w_per_m_k": {"100 K": 0.124, "150 K": 0.129, "200 K": 0.131, "250 K": 0.132, "300 K": 0.133, "400 K": 0.134, "500 K": 0.134, "600 K": 0.134}}, "run_times": ["r²SCAN+rVV10 relaxation, perturbation theory and Allen–Feldman sums in our DFT code (100 atoms): 1,213 s on 16 vCPUs (AMD EPYC)."]}